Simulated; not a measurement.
{"series": "Monolayers with Si as an interstitial", "what_changes": "the host", "about": "These values are gathered from the members' own records, and the series may have further members that aren't given here. A pair of members is compared in the methods that have both. The methods disagree on it if two put it in opposite orders, each by more than any stated margin, and it's otherwise too close to tell if one is within that margin. Signs are counted likewise. A percentage is null where the mean size is within the margin. Agreement between methods doesn't show that they're right.", "quantities": [{"quantity": "the neutral defect's formation energy, with every element from its own phase, in eV", "methods_and_checks": ["Plane-wave DFT, of single defects or pairs in free-standing monolayers, in cells of 72 to 252 sites at Γ, with no spin–orbit coupling. Each charge's lowest shape and spin was searched for, and charged cells are corrected to a lone defect. HSE06, r²SCAN+rVV10 and rev-vdW-DF2 are relaxed on their own lattices. The screened hybrid, whose exact exchange follows the sheet's screening, is a single point on HSE06's structure. X_Y is X on a site of Y, v a vacancy, ad an adatom and i an interstitial. The levels missed their lab check, by about 15% of the gap against 12 that were measured on substrates, and ordered those no better than chance. HSE06's type of doping was right in 24 of 26 cases. No formation energy was checked against a measurement."], "members": [{"member": "Si_i in MoS₂", "note": "At the charge 0 the same atoms were 1.6 eV lower as another defect, in HSE06, which isn't counted.", "HSE06": 4.21, "r²SCAN+rVV10": 4.18, "rev-vdW-DF2": 4.38}, {"member": "Si_i in WS₂", "note": "At the charge 0 the same atoms were 2.2 eV lower as another defect, in HSE06, which isn't counted.", "HSE06": 5.17, "r²SCAN+rVV10": 5.13, "rev-vdW-DF2": 5.15}, {"member": "Si_i in WSe₂", "note": "At the charge 0 the same atoms were 1.3 eV lower as another defect, in HSE06, which isn't counted.", "HSE06": 3.75, "r²SCAN+rVV10": 3.82, "rev-vdW-DF2": 3.76}, {"member": "Si_i in MoSe₂", "note": "At the charge 0 the same atoms were 0.8 eV lower as another defect, in HSE06, which isn't counted.", "HSE06": 3.02, "r²SCAN+rVV10": 3.21, "rev-vdW-DF2": 3.22}, {"member": "Si_i in MoTe₂", "HSE06": 0.93, "r²SCAN+rVV10": 1.13, "rev-vdW-DF2": 1.18}, {"member": "Si_i in InSe", "note": "At the charge 0 the same atoms were 0.3 eV lower as another defect, in HSE06, which isn't counted.", "HSE06": 2.86, "r²SCAN+rVV10": 2.9, "rev-vdW-DF2": 2.56}, {"member": "Si_i in HfS₂", "note": "A carrier spreads over the cell, so this value depends on the cell's size. In r²SCAN+rVV10 it moves by +0.16 eV from Γ to the zone's boundary. At the charge 0 the same atoms were 1.1 eV lower as another defect, in HSE06, which isn't counted.", "HSE06": 3.7, "r²SCAN+rVV10": 3.48, "rev-vdW-DF2": 2.94}, {"member": "Si_i in HfSe₂", "note": "The defect overlaps its images, so this value depends on the cell's size. In r²SCAN+rVV10 it moves by +0.18 eV from Γ to the zone's boundary. At the charge 0 the same atoms were 1.0 eV lower as another defect, in HSE06, which isn't counted.", "HSE06": 3.39, "r²SCAN+rVV10": 3.44, "rev-vdW-DF2": 2.98}, {"member": "Si_i in PtSe₂", "HSE06": 0.25, "r²SCAN+rVV10": 0.28, "rev-vdW-DF2": 0.3}, {"member": "Si_i in SnS₂", "HSE06": 0.48, "r²SCAN+rVV10": 0.62, "rev-vdW-DF2": 0.13}, {"member": "Si_i in MoSi₂N₄", "note": "At the charge 0 the same atoms were 3.2 eV lower as another defect, in HSE06, which isn't counted.", "HSE06": 7.53, "r²SCAN+rVV10": 7.55, "rev-vdW-DF2": 7.48}, {"member": "Si_i in WSi₂N₄", "note": "At the charge 0 the same atoms were 4.5 eV lower as another defect, in HSE06, which isn't counted.", "HSE06": 8.83, "r²SCAN+rVV10": 8.77, "rev-vdW-DF2": 8.54}], "agreement": {"margin": 0.1, "all methods": {"on_each_member's_sign": {"agree": 12, "disagree": 0}, "on_each_pair's_order": {"agree": 61, "disagree": 3, "too_close_to_tell": 2}}, "r²SCAN+rVV10 against HSE06": {"on_each_member's_sign": {"agree": 12, "disagree": 0}, "on_each_pair's_order": {"agree": 64, "disagree": 0, "too_close_to_tell": 2}, "mean_difference": 0.0325, "mean_absolute_difference_as_percent_of_the_mean_size": 2.5, "mean_absolute_difference_in_changes_between_members_as_percent_of_their_mean_size": 4.4}, "rev-vdW-DF2 against HSE06": {"on_each_member's_sign": {"agree": 12, "disagree": 0}, "on_each_pair's_order": {"agree": 61, "disagree": 3, "too_close_to_tell": 2}, "mean_difference": -0.125, "mean_absolute_difference_as_percent_of_the_mean_size": 6.5, "mean_absolute_difference_in_changes_between_members_as_percent_of_their_mean_size": 11.6}}}, {"quantity": "the (+1/0) level, in eV above the middle of each method's own gap", "methods_and_checks": ["Plane-wave DFT, of single defects or pairs in free-standing monolayers, in cells of 72 to 252 sites at Γ, with no spin–orbit coupling. Each charge's lowest shape and spin was searched for, and charged cells are corrected to a lone defect. HSE06, r²SCAN+rVV10 and rev-vdW-DF2 are relaxed on their own lattices. The screened hybrid, whose exact exchange follows the sheet's screening, is a single point on HSE06's structure. X_Y is X on a site of Y, v a vacancy, ad an adatom and i an interstitial. The levels missed their lab check, by about 15% of the gap against 12 that were measured on substrates, and ordered those no better than chance. HSE06's type of doping was right in 24 of 26 cases. No formation energy was checked against a measurement."], "members": [{"member": "Si_i in MoS₂", "note": "HSE06's gap is 2.22 eV. At the charge +1 the same atoms were 0.2 eV lower as another defect, in r²SCAN+rVV10's rough search, which isn't counted. At the charge 0 the same atoms were 1.6 eV lower as another defect, in HSE06, which isn't counted.", "HSE06": -0.8, "screened hybrid": -0.75, "r²SCAN+rVV10": -0.73, "rev-vdW-DF2": -0.78}, {"member": "Si_i in WS₂", "note": "HSE06's gap is 2.36 eV. At the charge +1 the same atoms were 0.3 eV lower as another defect, in r²SCAN+rVV10's rough search, which isn't counted. At the charge 0 the same atoms were 2.2 eV lower as another defect, in HSE06, which isn't counted.", "HSE06": -0.73, "screened hybrid": -0.73, "r²SCAN+rVV10": -0.71, "rev-vdW-DF2": -0.61}, {"member": "Si_i in WSe₂", "note": "HSE06's gap is 2.08 eV. At the charge 0 the same atoms were 1.3 eV lower as another defect, in HSE06, which isn't counted. This interstitial is highly metastable, and pushes one of the host's atoms off its site at only some charges. Each form is the lowest that stayed inside the sheet, so its levels and its stable and mid-gap charges may join different centres, and depend on which forms count.", "HSE06": -1.08, "screened hybrid": -1.02, "r²SCAN+rVV10": -0.93, "rev-vdW-DF2": -0.96}, {"member": "Si_i in MoSe₂", "note": "HSE06's gap is 1.98 eV. At the charge 0 the same atoms were 0.8 eV lower as another defect, in HSE06, which isn't counted.", "HSE06": -1.11, "screened hybrid": -1.06, "r²SCAN+rVV10": -0.94, "rev-vdW-DF2": -0.98}, {"member": "Si_i in MoTe₂", "note": "HSE06's gap is 1.57 eV.", "HSE06": -0.93, "screened hybrid": -0.82, "r²SCAN+rVV10": -0.81, "rev-vdW-DF2": -0.76}, {"member": "Si_i in InSe", "note": "HSE06's gap is 2.27 eV. At the charge 0 the same atoms were 0.3 eV lower as another defect, in HSE06, which isn't counted.", "HSE06": -0.54, "screened hybrid": -0.53, "r²SCAN+rVV10": -0.63, "rev-vdW-DF2": -0.54}, {"member": "Si_i in HfS₂", "note": "HSE06's gap is 2.18 eV. A carrier spreads over the cell, so this is a shallow, band-like level whose depth is mostly set by the cell's size, above all in the screened hybrid. In r²SCAN+rVV10 it moves by +0.04 eV from Γ to the zone's boundary. At the charge +1 the same atoms were 0.8 eV lower as another defect, in r²SCAN+rVV10's rough search, which isn't counted. At the charge 0 the same atoms were 1.1 eV lower as another defect, in HSE06, which isn't counted.", "HSE06": 0.8, "screened hybrid": 0.82, "r²SCAN+rVV10": 0.57, "rev-vdW-DF2": 0.38}, {"member": "Si_i in HfSe₂", "note": "HSE06's gap is 1.36 eV. A carrier spreads over the cell at one of the two charges, so this value depends on the cell's size. In r²SCAN+rVV10 it moves by -0.01 eV from Γ to the zone's boundary. At the charge 0 the same atoms were 1.0 eV lower as another defect, in HSE06, which isn't counted.", "HSE06": 0.21, "screened hybrid": 0.18, "r²SCAN+rVV10": 0.24, "rev-vdW-DF2": 0.16}, {"member": "Si_i in PtSe₂", "note": "HSE06's gap is 1.98 eV.", "HSE06": -0.48, "screened hybrid": -0.41, "r²SCAN+rVV10": -0.44, "rev-vdW-DF2": -0.43}, {"member": "Si_i in SnS₂", "note": "HSE06's gap is 2.52 eV.", "HSE06": -0.07, "screened hybrid": -0.01, "r²SCAN+rVV10": -0.05, "rev-vdW-DF2": -0.21}, {"member": "Si_i in MoSi₂N₄", "note": "HSE06's gap is 2.28 eV. At the charge 0 the same atoms were 3.2 eV lower as another defect, in HSE06, which isn't counted.", "HSE06": -0.55, "screened hybrid": -0.54, "r²SCAN+rVV10": -0.58, "rev-vdW-DF2": -0.62}, {"member": "Si_i in WSi₂N₄", "note": "HSE06's gap is 2.64 eV. At the charge 0 the same atoms were 4.5 eV lower as another defect, in HSE06, which isn't counted.", "HSE06": -0.68, "screened hybrid": -0.67, "r²SCAN+rVV10": -0.7, "rev-vdW-DF2": -0.61}], "agreement": {"margin": 0.1, "all methods": {"on_each_member's_sign": {"agree": 11, "disagree": 0, "too_close_to_tell": 1}, "on_each_pair's_order": {"agree": 52, "disagree": 0, "too_close_to_tell": 14}}, "screened hybrid against HSE06": {"on_each_member's_sign": {"agree": 11, "disagree": 0, "too_close_to_tell": 1}, "on_each_pair's_order": {"agree": 57, "disagree": 0, "too_close_to_tell": 9}, "mean_difference": 0.035, "mean_absolute_difference_as_percent_of_the_mean_size": 6.0, "mean_absolute_difference_in_changes_between_members_as_percent_of_their_mean_size": 7.1}, "r²SCAN+rVV10 against HSE06": {"on_each_member's_sign": {"agree": 11, "disagree": 0, "too_close_to_tell": 1}, "on_each_pair's_order": {"agree": 54, "disagree": 0, "too_close_to_tell": 12}, "mean_difference": 0.0208, "mean_absolute_difference_as_percent_of_the_mean_size": 12.4, "mean_absolute_difference_in_changes_between_members_as_percent_of_their_mean_size": 19.9}, "rev-vdW-DF2 against HSE06": {"on_each_member's_sign": {"agree": 11, "disagree": 0, "too_close_to_tell": 1}, "on_each_pair's_order": {"agree": 55, "disagree": 0, "too_close_to_tell": 11}, "mean_difference": 0.0, "mean_absolute_difference_as_percent_of_the_mean_size": 17.0, "mean_absolute_difference_in_changes_between_members_as_percent_of_their_mean_size": 27.7}}}, {"quantity": "the (0/-1) level, in eV above the middle of each method's own gap", "methods_and_checks": ["Plane-wave DFT, of single defects or pairs in free-standing monolayers, in cells of 72 to 252 sites at Γ, with no spin–orbit coupling. Each charge's lowest shape and spin was searched for, and charged cells are corrected to a lone defect. HSE06, r²SCAN+rVV10 and rev-vdW-DF2 are relaxed on their own lattices. The screened hybrid, whose exact exchange follows the sheet's screening, is a single point on HSE06's structure. X_Y is X on a site of Y, v a vacancy, ad an adatom and i an interstitial. The levels missed their lab check, by about 15% of the gap against 12 that were measured on substrates, and ordered those no better than chance. HSE06's type of doping was right in 24 of 26 cases. No formation energy was checked against a measurement."], "members": [{"member": "Si_i in MoS₂", "note": "HSE06's gap is 2.22 eV. At the charge 0 the same atoms were 1.6 eV lower as another defect, in HSE06, which isn't counted. At the charge -1 the same atoms were 0.4 eV lower as another defect, in r²SCAN+rVV10's rough search, which isn't counted.", "HSE06": 1.12, "screened hybrid": 1.11, "r²SCAN+rVV10": 1.04, "rev-vdW-DF2": 0.83}, {"member": "Si_i in WS₂", "note": "HSE06's gap is 2.36 eV. At the charge 0 the same atoms were 2.2 eV lower as another defect, in HSE06, which isn't counted. At the charge -1 the same atoms were 0.6 eV lower as another defect, in r²SCAN+rVV10's rough search, which isn't counted.", "HSE06": 1.09, "screened hybrid": 1.09, "r²SCAN+rVV10": 1.04, "rev-vdW-DF2": 0.84}, {"member": "Si_i in WSe₂", "note": "HSE06's gap is 2.08 eV. At the charge -1 the carrier is lower when spread over the cell in HSE06 and r²SCAN+rVV10, where a higher state that holds it is counted. At the charge 0 the same atoms were 1.3 eV lower as another defect, in HSE06, which isn't counted. At the charge -1 the same atoms were 2.9 eV lower as another defect, in r²SCAN+rVV10's rough search, which isn't counted. This interstitial is highly metastable, and pushes one of the host's atoms off its site at only some charges. Each form is the lowest that stayed inside the sheet, so its levels and its stable and mid-gap charges may join different centres, and depend on which forms count.", "HSE06": 1.38, "screened hybrid": 1.37, "r²SCAN+rVV10": 1.26, "rev-vdW-DF2": 1.18}, {"member": "Si_i in MoSe₂", "note": "HSE06's gap is 1.98 eV. In HSE06 and the screened hybrid the perfect sheet's own level for trapped electrons is deeper than this one or within 0.2 eV of it, so in this step the defect holds them little better, if at all. At the charge 0 the same atoms were 0.8 eV lower as another defect, in HSE06, which isn't counted.", "HSE06": 1.08, "screened hybrid": 1.14, "r²SCAN+rVV10": 1.11}, {"member": "Si_i in MoTe₂", "note": "HSE06's gap is 1.57 eV. In HSE06 and the screened hybrid the perfect sheet's own level for trapped electrons is deeper than this one or within 0.2 eV of it, so in this step the defect holds them little better, if at all.", "HSE06": 0.75, "screened hybrid": 0.82, "r²SCAN+rVV10": 0.81}, {"member": "Si_i in InSe", "note": "HSE06's gap is 2.27 eV. At the charge 0 the same atoms were 0.3 eV lower as another defect, in HSE06, which isn't counted.", "HSE06": 1.22, "screened hybrid": 1.17, "r²SCAN+rVV10": 1.01, "rev-vdW-DF2": 1.26}, {"member": "Si_i in HfS₂", "note": "HSE06's gap is 2.18 eV. A carrier spreads over the cell at one of the two charges, so this value depends on the cell's size. In r²SCAN+rVV10 it moves by +0.01 eV from Γ to the zone's boundary. At the charge -1 the carrier is lower when spread over the cell in HSE06, where a higher state that holds it is counted. At the charge 0 the same atoms were 1.1 eV lower as another defect, in HSE06, which isn't counted. At the charge -1 the same atoms were 0.8 eV lower as another defect, in r²SCAN+rVV10's rough search, which isn't counted.", "HSE06": 1.28, "screened hybrid": 1.17, "r²SCAN+rVV10": 1.36}, {"member": "Si_i in HfSe₂", "note": "No such level was found in or near the gap, though a (0/-2) level was."}, {"member": "Si_i in PtSe₂", "note": "HSE06's gap is 1.98 eV. The defect overlaps its images, so this value depends on the cell's size. In r²SCAN+rVV10 it moves by +0.12 eV from Γ to the zone's boundary.", "HSE06": 1.17, "screened hybrid": 1.12, "r²SCAN+rVV10": 1.03}, {"member": "Si_i in SnS₂", "note": "No such level was found in or near the gap."}, {"member": "Si_i in MoSi₂N₄", "note": "HSE06's gap is 2.28 eV. At the charge 0 the same atoms were 3.2 eV lower as another defect, in HSE06, which isn't counted.", "HSE06": 1.3, "screened hybrid": 1.3, "r²SCAN+rVV10": 1.16, "rev-vdW-DF2": 0.95}, {"member": "Si_i in WSi₂N₄", "note": "HSE06's gap is 2.64 eV. At the charge 0 the same atoms were 4.5 eV lower as another defect, in HSE06, which isn't counted. At the charge -1 the same atoms were 0.8 eV lower as another defect, in r²SCAN+rVV10's rough search, which isn't counted.", "HSE06": 1.14, "screened hybrid": 1.19, "r²SCAN+rVV10": 1.05, "rev-vdW-DF2": 0.87}], "agreement": {"margin": 0.1, "all methods": {"on_each_member's_sign": {"agree": 10, "disagree": 0}, "on_each_pair's_order": {"agree": 17, "disagree": 2, "too_close_to_tell": 26}}, "screened hybrid against HSE06": {"on_each_member's_sign": {"agree": 10, "disagree": 0}, "on_each_pair's_order": {"agree": 20, "disagree": 0, "too_close_to_tell": 25}, "mean_difference": -0.005, "mean_absolute_difference_as_percent_of_the_mean_size": 3.6, "mean_absolute_difference_in_changes_between_members_as_percent_of_their_mean_size": 34.5}, "r²SCAN+rVV10 against HSE06": {"on_each_member's_sign": {"agree": 10, "disagree": 0}, "on_each_pair's_order": {"agree": 24, "disagree": 0, "too_close_to_tell": 21}, "mean_difference": -0.066, "mean_absolute_difference_as_percent_of_the_mean_size": 8.7, "mean_absolute_difference_in_changes_between_members_as_percent_of_their_mean_size": 59.8}, "rev-vdW-DF2 against HSE06": {"on_each_member's_sign": {"agree": 6, "disagree": 0}, "on_each_pair's_order": {"agree": 6, "disagree": 0, "too_close_to_tell": 9}, "mean_difference": -0.22, "mean_absolute_difference_as_percent_of_the_mean_size": 19.3, "mean_absolute_difference_in_changes_between_members_as_percent_of_their_mean_size": 108.2}}}]}